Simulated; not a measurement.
{"formula": "WMo2Ga8", "space_group": "C2/m", "property": "electric field gradients and quadrupole couplings", "method": {"name": "r²SCAN", "program": "dft", "known_error": "In our tests on 74 crystals, 83 quadrupole couplings of various elements lay typically 10% from the measured ones, and within 25% four times in five, though small ones can be far off."}, "notes": ["The gradients are for atoms at rest. Vzz is the tensor's principal value of largest size. A coupling is the size of eQVzz/h, for the isotope's tabulated quadrupole moment Q (Stone, IAEA, INDC(NDS)-0833, 2021). A site's number counts its element's sites in the structure's order.", "Spin–orbit coupling is left out, which can move the gradients at and beside W. In our tests it moved some heavy elements' by next to nothing, and Bi's in Bi₂Se₃ by over half.", "We haven't compared a gradient at W with measurement, so the known error doesn't cover it."], "caution": "Some of these results are doubtful; see the notes after them.", "values": {"sites": {"W": {"Vzz_1e21_V_per_m2": -23.3, "asymmetry": 0.02}, "Mo": {"Vzz_1e21_V_per_m2": -7.65, "asymmetry": 0.35, "isotope": "95Mo", "quadrupole_coupling_size_MHz": 4.07, "highest_NQR_line_MHz": 1.19}, "Ga1": {"Vzz_1e21_V_per_m2": 6.84, "asymmetry": 0.87, "Vzz_axis": "at 48° to its shortest bond (to Ga)", "isotope": "69Ga", "quadrupole_coupling_size_MHz": 28.3, "highest_NQR_line_MHz": 15.8}, "Ga2": {"Vzz_1e21_V_per_m2": -2.66, "asymmetry": 0.53, "Vzz_axis": "at 88° to its shortest bond (to Ga)", "isotope": "69Ga", "quadrupole_coupling_size_MHz": 11.0, "highest_NQR_line_MHz": 5.76}, "Ga3": {"Vzz_1e21_V_per_m2": 2.57, "asymmetry": 0.67, "Vzz_axis": "at 70° to its shortest bond (to Ga)", "isotope": "69Ga", "quadrupole_coupling_size_MHz": 10.6, "highest_NQR_line_MHz": 5.7}, "Ga4": {"Vzz_1e21_V_per_m2": 14.9, "asymmetry": 0.0, "Vzz_axis": "at 88° to its shortest bond (to Mo)", "isotope": "69Ga", "quadrupole_coupling_size_MHz": 61.7, "highest_NQR_line_MHz": 30.8}}}, "structure": {"cell": {"a": 9.212, "b": 3.624, "c": 10.041, "beta": 99.3}, "sites": [["W", "2a", 0, 0, 0], ["Mo", "4i", 0.0952, 0, 0.6598], ["Ga", "4i", 0.1852, 0, 0.2791], ["Ga", "4i", 0.2726, 0, 0.9114], ["Ga", "4i", 0.3681, 0, 0.5416], ["Ga", "4i", 0.462, 0, 0.1792]], "relaxed_in": "r²SCAN", "starting_structure": "a calculated one from the Open Quantum Materials Database"}, "ground_state": {"method": "r²SCAN", "program": "dft", "energy_above_hull_meV_per_atom": 84, "magnetic_order": "none"}, "notes_on_the_results": {"notes": ["By Löwdin's projections, Ga1's p orbital along the axis of Vzz holds 0.63 electrons, and the two across it 0.74 each on average; Ga2's p orbital along the axis of Vzz holds 0.78 electrons, and the two across it 0.70 each on average; Ga4's p orbital along the axis of Vzz holds 0.50 electrons, and the two across it 0.75 each on average. These counts move charge from anions to cations, so they compare only between sites with like neighbours, and to about 0.03 electron. In our tests such counts followed large changes of a gradient, but not always those of about 10%.", "At W and Mo, a coarser mesh of k-points may change the gradient by up to a quarter, or by 0.04 × 10²¹ V/m² where it is small.", "Where the asymmetry is near 1, Vzz's sign and axis say little."]}, "run_times": {"this_property": ["r²SCAN single point with electric field gradients, 2 runs (11 atoms): 12 s (540 k-points) and 19 s (1,200 k-points) on 16 vCPUs (Intel Xeon).", "r²SCAN single point (11 atoms, 540 k-points): 34 s on 16 vCPUs (Intel Xeon).", "Together these used 17 vCPU-minutes."]}}